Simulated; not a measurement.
{"formula": "Hf4VN4", "space_group": "I4/m", "property": "relaxed structure and formation energy", "method": {"name": "r²SCAN", "program": "dft", "known_error": "On magnetic metals in our tests, it missed measured formation enthalpies by 0.08 eV per atom and volumes by 2% on average. Its competing phases and elements may have used any of our builds. Put on one zero, their energies agreed within 0.13 meV per atom in nine of ten, but about one magnetic run in fifty ended in another state."}, "notes": ["A learned potential took the relaxation's first steps, and DFT finished it. No distortion of lower symmetry was looked for, except any that an order of spins or orbitals brings, so the crystal may be unstable against one.", "The values with spin–orbit coupling rest on a further run, with no atom moved and the spins started along c. All the others leave it out.", "The hull is built from a list of measured and predicted phases of these elements, in the same method. Most of those were relaxed by a learned potential and then loosely by DFT, which in a few left the potential's cell as it was.", "In our tests the cohesive energies of 22 transition metals missed by 0.4 eV per atom on average, and a compound carries its elements' errors in proportion.", "The states at the Fermi level are averaged over about 0.1 eV.", "The formation energy is relative to hcp Hf, bcc V and N₂ molecules.", "Our list of phases has no other structure of this formula, so none was compared.", "A non-collinear magnetic order, of which none was calculated, may be lower.", "r²SCAN can give a metal moments that are too large, or that the real one lacks, and can choose the wrong order."], "values": {"formation_energy_eV_per_atom": -1.62, "energy_above_hull_meV_per_atom": 114, "cohesive_energy_eV_per_atom": 7.1, "band_gap_eV": 0.0, "states_at_fermi_level_per_eV_per_atom": 0.3, "unenhanced_sommerfeld_coefficient_mJ_per_K2_per_mol_of_atoms": 0.7, "density_g_per_cm3": 12.34, "volume_Å3_per_atom": 12.28, "magnetic_order": "ferromagnetic", "kind_of_order_is_decided_in_this_method": true, "net_moment_μB_per_formula_unit": 1.22, "formation_energy_with_spin_orbit_eV_per_atom": -1.618, "band_gap_with_spin_orbit_eV": 0.0, "states_at_fermi_level_with_spin_orbit_per_eV_per_atom": 0.29, "dimensions_of_bonding": 3, "is_polar": false, "nearest_neighbours_Å": {"Hf–N": 2.17, "V–N": 2.2}, "neighbours": {"Hf": "5 N at 2.17 to 2.26 Å, 3 V (1 at 3.08 and 2 at 3.18 Å) and 9 Hf at 3.12 to 3.17 Å", "V": "4 N at 2.20 Å and 12 Hf (4 at 3.08 and 8 at 3.18 Å)", "N": "5 Hf at 2.17 to 2.26 Å and 1 V at 2.20 Å"}, "lowest_mixture_of_other_formulas": [{"formula": "HfN", "space_group": "P6_3/mmc", "share_of_atoms": 0.667, "formation_energy_eV_per_atom": -1.918, "structure_is_from": "OQMD"}, {"formula": "HfVN", "space_group": "P4/nmm", "share_of_atoms": 0.333, "formation_energy_eV_per_atom": -1.367, "structure_is_by_analogy": true}], "energy_above_that_mixture_meV_per_atom": 114}, "structure": {"cell": {"a": 6.986, "c": 4.528}, "sites": [["Hf", "8h", 0.1977, 0.3941, 0], ["V", "2a", 0, 0, 0], ["N", "8h", 0.0981, 0.7003, 0]], "relaxed_in": "r²SCAN", "before_relaxation": {"source": "a guess, made by putting other elements into a known structure and scaling its cell", "space_group": "I4/m", "cell": {"a": 6.965, "c": 4.491}, "sites": [["Hf", "8h", 0.1974, 0.3965, 0], ["V", "2a", 0, 0, 0], ["N", "8h", 0.1001, 0.6955, 0]]}}, "notes_on_the_results": {"notes": ["Through its 5 N, Hf shares edges with 7 Hf and 1 V, and corners with 6 Hf (Hf–N–Hf 91 to 179°) and 3 V. Through its 4 N, V shares edges with 4 Hf, and corners with 12 Hf.", "The HfN in the mixture lies 39 meV per atom below a measured form, which is in space group Fm-3m (COD 1539063).", "Its electrons could fill whole bands, but these overlap the next by at least 1.93 eV."]}, "run_times": {"relaxation_and_ground_state": ["The learned potential PET-OMat, first guess at the structure, which DFT may not use (9 atoms): 7 s on 4 vCPUs (AMD EPYC).", "r²SCAN single point, 10 runs (9 atoms): from 8 s (108 k-points, spin-polarised, light settings) to 20 s (8×8×8 k-mesh, spin-polarised, light settings) on 4 vCPUs (AMD EPYC), summing to 2.1 min.", "r²SCAN single point, 12 runs (spin-polarised): from 13 s (18 atoms, 160 k-points, light settings) to 87 s (36 atoms, 128 k-points, light settings) on 16 vCPUs (AMD EPYC), summing to 6.4 min.", "r²SCAN relaxation, 5 runs (spin-polarised): from 19 s (18 atoms, 180 k-points, 5 steps) to 51 s (36 atoms, 96 k-points, 5 steps) on 16 vCPUs (AMD EPYC), summing to 3.1 min.", "r²SCAN single point with band energies (9 atoms, 864 k-points, bands at 282 k-points, spin-polarised): 24 s on 16 vCPUs (AMD EPYC).", "r²SCAN single point with density of states (9 atoms, 7×7×7 k-mesh, 14×14×14 k-mesh for the density of states, spin-polarised): 14 s on 16 vCPUs (AMD EPYC).", "r²SCAN+SOC single point with density of states (9 atoms, 7×7×7 k-mesh, 14×14×14 k-mesh for the density of states): 59 s on 16 vCPUs (AMD EPYC).", "Together these used 3.1 vCPU-hours."]}}